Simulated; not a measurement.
{"formula": "SnAs2O4", "space_group": "P2_1/c", "property": "lattice thermal conductivity", "of": {"temperature_K": 300}, "method": {"name": "the phonons' Boltzmann equation with three-phonon, four-phonon and isotope scattering, and wave-like tunnelling between branches, on forces from r²SCAN", "program": "The DFT code, phono3py 4.13 and FourPhonon 1.3, with our own scripts for the force constants", "known_error": "In our test of r²SCAN near 300 K on 7 crystals with such strongly damped phonons, it was typically a factor of 1.4 from the measured value, and mostly too low."}, "notes": ["The crystal is taken as perfectly ordered, and any mixing of its elements on one kind of site, as in a solid solution, would usually lower the conductivity, and greatly if their masses differ widely.", "The conductivity is a mean over directions, for the perfect lattice as it is at 0 K, whether or not that survives to this temperature.", "The force constants were fitted to the forces in 70 randomly displaced supercells, with Born charges found by perturbation theory with r²SCAN.", "The strongest bonds set the cubic forces' share, which says little of a loosely held atom.", "The carriers' medians are weighted by the heat that each mode carries, and that of the free path needn't be the product of the other two. These medians follow whichever modes still carry the heat, so more scattering can raise them.", "Branches are counted from the lowest at each wavevector.", "The phonons' mesh has 245 wavevectors, and a listed mode's share of the heat is that of all its equivalent wavevectors together. The modes nearest Γ also stand for the longer waves that the mesh misses, so their shares, and those of the lowest frequencies, depend on the mesh. The four-phonon rates are sampled at random, so the lifetime and share of a mode that is scattered mostly that way can be far off.", "Tunnelling between branches is in the conductivity, and is left out of the shares of the heat and of the medians.", "An element's sites are numbered in the order in which the structure lists them.", "Wavevectors q are in the reciprocal axes of the conventional cell.", "The values leave out spin–orbit coupling.", "The remaining notes are on the crystal's structure and ground state.", "The gap in r²SCAN is typically 20 to 30% too narrow, by our tests."], "caution": "Some of these results are doubtful; see the notes after them.", "structure": {"cell": {"a": 7.123, "b": 11.925, "c": 6.046, "beta": 112.58}, "sites": [["Sn", "4e", 0.0084, 0.1614, 0.0778], ["As", "4e", 0.2905, 0.0875, 0.7112], ["As", "4e", 0.3767, 0.643, 0.0085], ["O", "4e", 0.1753, 0.1977, 0.5116], ["O", "4e", 0.1785, 0.7276, 0.8163], ["O", "4e", 0.2149, 0.524, 0.9913], ["O", "4e", 0.4504, 0.5988, 0.7655]], "relaxed_in": "r²SCAN", "starting_structure": "a guess, made by putting other elements into another crystal's structure, and relaxing or resizing it with learned potentials"}, "values": {"conductivity_W_per_m_K": 0.98, "conductivity_by_axis_W_per_m_K": {"a": 1.1, "b": 0.96, "c": 0.94}, "principal_conductivities_W_per_m_K": [0.89, 0.96, 1.1], "isotopically_pure_conductivity_W_per_m_K": 0.98, "conductivity_in_100_nm_grains_W_per_m_K": 0.85, "conductivity_by_axis_within_one_100_nm_grain_W_per_m_K": {"a": 0.96, "b": 0.84, "c": 0.81}, "frequency_below_which_heat_is_carried_in_100_nm_grains_cm-1": {"50%": 37, "90%": 496}, "percent_of_heat_by_the_lowest_three_branches_in_100_nm_grains": 56, "lattice_thermal_diffusivity_mm2_per_s": 0.51, "isochoric_heat_capacity_MJ_per_m3_K": 1.94, "heat_carriers": {"median_free_path_nm": 11, "median_speed_km_per_s": 1.7, "median_lifetime_ps": 6.4, "percent_of_heat_capacity_that_carries_half_the_heat": 0.92}, "frequency_below_which_heat_is_carried_cm-1": {"50%": 30, "90%": 387}, "percent_of_heat_by_frequency_cm-1": {"0 to 100": 80, "100 to 200": 6, "200 to 300": 2, "300 to 400": 2, "400 to 500": 1, "500 to 600": 1, "600 to 700": 6, "over 700": 2}, "percent_of_heat_by_branch": {"1": 21, "2": 24, "3": 18, "4": 5, "5": 4, "6": 2, "7 to 84": 26}, "modes_that_carry_the_most_heat": [{"branch": 2, "at": "q = (1/7, 1/5, 0)", "equivalent_wavevectors": 4, "frequency_cm-1": 18, "speed_km_per_s": 2.0, "lifetime_ps": 30, "percent_of_heat": 3.4}, {"branch": 3, "at": "q = (1/7, 0, 0)", "equivalent_wavevectors": 2, "frequency_cm-1": 21, "speed_km_per_s": 2.9, "lifetime_ps": 19, "percent_of_heat": 3.0}, {"branch": 1, "at": "q = (0, 1/5, 1/7)", "equivalent_wavevectors": 4, "frequency_cm-1": 15, "speed_km_per_s": 1.7, "lifetime_ps": 28, "percent_of_heat": 2.5}, {"branch": 1, "at": "q = (0, 0, 1/7)", "equivalent_wavevectors": 2, "frequency_cm-1": 12, "speed_km_per_s": 1.4, "lifetime_ps": 58, "percent_of_heat": 2.5}, {"branch": 2, "at": "q = (1/7, 0, 0)", "equivalent_wavevectors": 2, "frequency_cm-1": 14, "speed_km_per_s": 2.0, "lifetime_ps": 30, "percent_of_heat": 2.2}, {"branch": 3, "at": "q = (1/7, 0, −1/7)", "equivalent_wavevectors": 2, "frequency_cm-1": 25, "speed_km_per_s": 2.6, "lifetime_ps": 16, "percent_of_heat": 2.2}, {"branch": 2, "at": "q = (0, 0, 1/7)", "equivalent_wavevectors": 2, "frequency_cm-1": 15, "speed_km_per_s": 1.7, "lifetime_ps": 35, "percent_of_heat": 2.2}, {"branch": 2, "at": "q = (0, 1/5, 1/7)", "equivalent_wavevectors": 4, "frequency_cm-1": 21, "speed_km_per_s": 2.0, "lifetime_ps": 15, "percent_of_heat": 2.1}], "heat_capacity_weighted_anharmonic_linewidth_percent_of_frequency": 4.6, "cubic_forces_at_classical_thermal_displacements_percent_of_harmonic": 16, "four_phonon_percent_of_heat_carrying_phonons_scattering": 22, "tunnelling_percent_of_conductivity": 26}, "ground_state": {"method": "r²SCAN", "program": "dft", "energy_above_hull_meV_per_atom": 93, "magnetic_order": "none"}, "notes_on_the_results": {"notes": ["The direction of the lowest principal value lies 6° from the normal to a and b.", "The conductivity would be 26% higher without four-phonon scattering, and unchanged in the relaxation-time approximation.", "Our own correction for the longest sound waves, which phono3py's mesh samples poorly, gives 11% of the conductivity.", "The grains' walls are taken to scatter every phonon. The conductivity in grains includes 0.26 W/(m K) of tunnelling, which was calculated again with the walls' scattering added to the modes' widths. The values by axis within one grain include tunnelling.", "Tunnelling isn't calculated again for the mean values without four-phonon scattering and with one isotope of each element, but is held at 0.26 W/(m K).", "By the fitted force constants, the lowest optical mode at Γ is 36 cm⁻¹, with 64% of its kinetic energy on Sn, 24% on As (15% on As1) and 12% on O; and the lowest mode of the waves that double the cell, at q = (0, 1/2, 0), is 23 cm⁻¹, moving the atoms mostly along c, with 43% of its kinetic energy on Sn, 39% on As (21% on As1 and 19% on As2) and 17% on O. Under 40 cm⁻¹ the fit can be off by tens of cm⁻¹, and can hide a weak instability. A mode can be low because its atoms are heavy, so these shares needn't show which atom is held most loosely.", "At 300 K its phonons are strongly damped. Heat then also shifts their frequencies, which is left out, and can change the value by a third or more.", "A separate calculation of its harmonic spectrum, by frozen waves, found no imaginary mode at its own wavevectors."]}, "run_times": {"this_property": ["Drawing of randomly displaced supercells: 3 s on 4 vCPUs (Intel Xeon).", "r²SCAN single point, 64 runs: from 9 s (112 atoms, 2 k-points) to 64 s (140 atoms, 6 k-points) on 16 vCPUs, summing to 21 min.", "r²SCAN single point, 10 runs (84 atoms, 2 k-points): 21 to 27 s each on 4 vCPUs (AMD EPYC), summing to 4.0 min.", "r²SCAN DFPT permittivity and Born charges with their ground state (28 atoms, 40 k-points, further k-points of its own for the field's response): 31 s on 16 vCPUs (AMD EPYC).", "phono3py and FourPhonon, phonon Boltzmann transport with three-phonon scattering and randomly sampled four-phonon processes, after a fit of force constants to given forces (28 atoms, 245 three-phonon q-points): 10 min on 16 vCPUs (AMD EPYC).", "Together these used 8.7 vCPU-hours."]}}